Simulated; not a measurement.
{"formula": "Ba3Cr2S6", "space_group": "R-3c", "property": "magnetic ground state among collinear orders", "method": {"name": "r²SCAN", "program": "dft", "known_error": "On insulators without a U in our tests, it told rightly whether a magnet has a net moment or is an antiferromagnet in 124 of 135, missed measured ordered moments by 0.4 μB on average, and gave an order to 9 of 22 that really have none."}, "notes": ["The moments are spins alone, and a site's is that within a sphere whose radius is about 0.4 of its atom's shortest bond.", "A label such as Cr1 counts that element's sites, in the structure's order.", "The measured crystal that matches it was made under high pressure, and may be only metastable at normal pressure."], "caution": "Some of these results are doubtful; see the notes after them.", "values": {"magnetic_order": "ferrimagnetic", "kind_of_order_is_decided_in_this_method": true, "net_moment_μB_per_formula_unit": 0.0, "site_moments_μB": {"Cr1": 2.78, "Cr2": -2.71}, "list_of_orders": [{"order": "spins opposed in all of the Cr1–Cr2 pairs at 3.22 Å, none of the Cr1–Cr1 pairs at 6.45 Å and 1/3 of the Cr1–Cr2 pairs at 6.95 Å", "energy_meV_per_magnetic_atom": -22}, {"order": "the ground state's order (spins opposed in all of the Cr1–Cr2 pairs at 3.22 Å, none of the Cr1–Cr1 pairs at 6.45 Å and all of the Cr1–Cr2 pairs at 6.95 Å)", "energy_meV_per_magnetic_atom": -21}, {"order": "spins opposed in half of the Cr1–Cr2 pairs at 3.22 Å, none of the Cr1–Cr1 pairs at 6.45 Å and half of the Cr1–Cr2 pairs at 6.95 Å", "energy_meV_per_magnetic_atom": -13.2}, {"order": "parallel spins", "energy_meV_per_magnetic_atom": 0}]}, "structure": {"cell": {"a": 11.906, "c": 12.814}, "sites": [["Ba", "18e", 0.385, 0, 0.25], ["Cr", "6a", 0, 0, 0.25], ["Cr", "6b", 0, 0, 0], ["S", "36f", 0.0317, 0.1707, 0.3784]], "relaxed_in": "r²SCAN", "starting_structure": "a measured one from the Crystallography Open Database"}, "ground_state": {"method": "r²SCAN", "program": "dft", "energy_above_hull_meV_per_atom": 26}, "notes_on_the_results": {"notes": ["By their coarse meshes of k-points, the list's energies can be several meV off.", "Spins are opposed in all of the Cr1–Cr2 pairs at 3.20 Å.", "No state is clearly lower than this one, of those found from ten collinear starts. The list's distances and energies, per Cr, are from rougher runs with fewer k-points, on the structure relaxed from parallel spins. With the two compared states relaxed and with the full k-points, this state lies 23 meV per Cr below parallel spins. The list leaves out further states, from −13.0 up.", "Without a U, the gap in r²SCAN of a compound with moments on an open d shell can be several times too narrow."]}}